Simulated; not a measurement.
{"formula": "PdPtZn4", "space_group": "C2/m", "property": "optical response and colour of a metal", "method": {"name": "r²SCAN", "program": "dft", "known_error": "In our tests on 21 metals, its reflectance near 633 nm missed the measured one by 4 percentage points in the median, but by 19 to 28 in copper, TiN and AuAl₂, and in an earlier test by 38 in VN."}, "notes": ["The spectrum is that of independent particles, without local fields or spin–orbit coupling. The free electrons' damping isn't calculated, but taken as 0.1 eV. The transitions between bands are smeared by 0.1 eV, and their lifetimes, which would smooth peaks and dips, are left out.", "A reflectance is a flat surface's at normal incidence, and the colour is that of its mirror reflection in daylight. They and ε are means over polarisations. The film is free-standing and has that mean ε, and the sunlight is AM1.5G. The sphere is far smaller than the wavelength, and a value for a range is a mean over photon energy. The dip is the lowest clear local minimum from 390 to 750 nm, and its place is only rough.", "The lowest plasmon is taken as the first energy at which ε₁ rises through zero with an ε₂ under 2, or under 5 if that zero is sharp. The strongest peak of energy loss can lie far higher. Over 8 eV ε₁ often grazes zero, so the plasmon can be many eV wide, and another zero could have counted. Its energy hasn't been tested against measurement."], "values": {"unscreened_plasma_energy_of_free_electrons_eV": 7.65, "least_unscreened_plasma_energy_over_polarisations_eV": 6.03, "polarisation_of_plasmon_and_onset": "in the direction in which the crystal conducts best", "lowest_plasmon_eV": 14.18, "interband_onset_eV": null, "reflectance_percent": {"450 nm": 47, "550 nm": 61, "633 nm": 68, "650 nm": 69}, "permittivity_at_633_nm": {"ε1": -10, "ε2": 8.8}, "dip_in_reflectance": {"wavelength_nm": 410, "reflectance_percent": 43}, "interband_ε2": {"0.5 eV": 41, "0.75 eV": 19, "1 eV": 21, "1.25 eV": 15, "1.5 eV": 11, "2 eV": 7.8, "3 eV": 9.4, "5 eV": 6.7}, "plasmonic_quality_−ε1/ε2_at_633_nm": 1.2, "colour_CIELAB": {"L*": 82, "a*": 1, "b*": 13, "C*": 13}, "sunlight_absorbed_by_an_opaque_piece_percent": 29, "daylight_through_a_10_nm_film_percent": 41, "width_of_hyperbolic_range_eV": 0.0, "absorption_of_a_small_sphere_in_water_um2_per_um3": {"400 to 700 nm": 23, "700 to 1350 nm": 4.3}, "mean_interband_ε2_from_800_to_2500_nm": 19}, "structure": {"cell": {"a": 8.603, "b": 3.695, "c": 5.598, "beta": 108.95}, "sites": [["Pd", "2a", 0, 0, 0], ["Pt", "2c", 0, 0, 0.5], ["Zn", "4i", 0.3341, 0, 0.6668], ["Zn", "4i", 0.3364, 0, 0.1683]], "relaxed_in": "r²SCAN", "starting_structure": "a calculated one from the Alexandria database"}, "ground_state": {"method": "r²SCAN", "program": "dft", "energy_above_hull_meV_per_atom": 46, "magnetic_order": "none"}, "notes_on_the_results": {"notes": ["The free electrons' plasma energy is 7.65 eV (8.5 nearly perpendicular to the bc plane, 8.2 along b and 6.0 at 4° from c). The plasmon is given for light polarised in the direction in which the crystal conducts best. That polarisation's ε₁ first rises through zero at 2.97 eV, but with an ε₂ of 7.8 that is too damped to count as a plasmon. The lowest zero that is sharp, or has little loss, is the plasmon at 14.18 eV.", "Up to 8 eV, the mean ε₂ of the transitions between bands has a local peak of 11 at 3.3 eV. For light polarised in the direction in which the crystal conducts best, the ε₂ of the transitions between bands is already over 1 at 0.3 eV, the lowest energy that is looked at, so no onset is given. A clear window, in which it stays under 1 just above the plasmon, is looked for only where the plasmon lies under 5 eV.", "At 633 nm, by axis, ε is −18 + 10i along b, −14 + 5.8i perpendicular to the bc plane and 0.99 + 10i along c. Depending on the polarisation, the reflectance runs from 41 to 83%, a contrast of 41 points by the unrounded values.", "The absorption of a small sphere of it in water has no strong, clear peak between 0.5 and 5 eV, but rises to 73 μm² per μm³ by 5 eV. The sphere's plasmon needs ε₁ near −3.5 and a small ε₂.", "From 1.89 eV to 4.15 eV, ε₁ is negative for one polarisation and positive for another. But to count as hyperbolic it has to be larger in size than ε₂ in both, and no such range is 0.05 eV wide. Within that stretch it comes nearest at 2.24 eV, where ε is −7.9 + 5.2i perpendicular to the bc plane and 4.1 + 12i along c."]}, "run_times": {"this_property": ["r²SCAN single point with independent-particle optics (6 atoms, 784 k-points, 392-point k-mesh for the optics, 81 bands, k·p interpolation between the k-points): 96 s on 4 vCPUs (AMD EPYC)."]}}